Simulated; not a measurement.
{"formula": "Y2ScN3", "space_group": "P-3m1", "property": "point defect", "of": {"defect": "S on N's site", "site": ["N", "2d", "1/3", "2/3", 0.8458]}, "method": {"name": "HSE06 supercell at one k-point, with the atoms held where r²SCAN left them after a search in PBEsol, and corrected for its size", "program": "VASP 6.6.1, with our DFT code for the band gap and the permittivities, and pydefect 0.10.1 for the correction", "known_error": "Twenty donors' levels were 0.13 eV from measured ones on average, but the eight deeper than 0.1 eV were 0.3 off and the worst 1.2."}, "notes": ["Charges from +1 to −1 were calculated, in a supercell of 54 atoms whose images lie 10.1 Å apart. There, at one mean-value k-point, away from Γ, VASP relaxed eleven defect structures with PBEsol, and then, with r²SCAN, the best at each charge that the defect held. A relaxation stops, often at its first step in the second functional, once it is predicted to gain under 4 meV more in the first or 8 meV in the second, and that gain is counted. One that runs out of steps may have up to 50 meV left. The size correction (after Kumagai and Oba) uses a static permittivity of 67 to 70 by axis. Of two sites it is on the one that is lowest at a charge of +1, by 0.36 eV in PBEsol. Its other charges were started only there, and on another site its levels may differ.", "Only the nearest neighbours are listed, so longer bonds may be left out.", "A shallow level's depth isn't the hybrid's own, since the model takes its mass and permittivity from the study in r²SCAN."], "caution": "Some of these results are doubtful; see the notes after them.", "values": {"host_band_gap_eV": 0.99, "stable_charges": [1, 0], "further_charges_may_be_stable": true, "transition_levels": [{"charges": "+1/0", "above_valence_band_eV": 0.99, "below_conduction_band_eV": 0.0, "kind": "shallow donor"}]}, "structure": {"cell": {"a": 3.373, "c": 8.256}, "sites": [["Y", "2d", "1/3", "2/3", 0.3266], ["Sc", "1a", 0, 0, 0], ["N", "1b", 0, 0, 0.5], ["N", "2d", "1/3", "2/3", 0.8458]], "relaxed_in": "r²SCAN", "starting_structure": "a calculated one from the Open Quantum Materials Database"}, "ground_state": {"method": "r²SCAN", "program": "our DFT code", "energy_above_hull_meV_per_atom": 51, "magnetic_order": "none"}, "notes_on_the_results": {"notes": ["VASP then ran HSE06 on two of the defect's structures and on the perfect cell, with the atoms held. Those are the states that were stable in r²SCAN or might become so, and the hybrid hasn't tested any other charge. The valence-band top is the perfect cell's highest level, moved by r²SCAN's step from its k-point to the true top, and the gap of 1.0 eV is HSE06's by our DFT code.", "As the Fermi level rises through the gap, the defect's charge goes from +1 to 0. (+1/0) is shallow: no deeper state of its electron was found, and a hydrogen-like model with a calculated band mass of 0.24 free-electron masses binds it by under 0.01 eV. No negative state was found to be stable in the gap.", "Counting from the valence-band top, the study from r²SCAN's energies, in the same gap, has (+1/0) shallow, under 0.01 eV from the conduction-band bottom by a hydrogen-like model.", "At a charge of +1, it has 3 Sc at 2.49 Å and 3 Y at 2.59 Å, where N had 3 Sc at 2.33 Å and 3 Y at 2.41 Å.", "In HSE06 some of the charge is in a band at a charge of 0, so that state is left out.", "At a charge of −1 the extra electrons spread widely from each of the search's usual starting structures that settled in PBEsol, whose conduction band lies too low. So four distorted starting structures were relaxed again at a k-point where that band lies 0.19 eV higher. None gave a settled structure with those electrons localised in the gap. A DX centre isn't ruled out.", "These further numbers aren't settled. A state at a charge of 0 isn't counted, since some of the charge is in a band. If it is counted, then by HSE06's own states, at +1 and 0, (+1/0) lies 1.04 eV inside the conduction band. The energy of so spread an electron depends on the cell. At its one k-point, the perfect crystal's lowest empty level lies 1.36 eV above the conduction-band bottom, and the electron gains up to 0.18 eV by exchange with itself.", "The remaining notes are on the crystal's structure and ground state.", "In r²SCAN, a gap as narrow as this crystal's is often half the real one, or less."]}, "run_times": {"this_property": ["Our DFT code, r²SCAN single point (6 atoms, 144 k-points): 4 s on 4 vCPUs (Intel Xeon 6975P-C).", "Our DFT code, HSE06 single point with band energies (6 atoms, 243 k-points, bands at 1 k-point): 21 s on 16 vCPUs (AMD EPYC).", "Our DFT code, r²SCAN single point with band energies (6 atoms, 243 k-points, bands at 4 k-points): 7 s on 4 vCPUs (Intel Xeon Platinum 8488C).", "Our DFT code, r²SCAN DFPT Γ-point phonons, permittivity and Born charges with their ground state (6 atoms, 243 k-points, 1,125-point k-mesh for the density and further k-points of its own for the field's response): 87 s on 4 vCPUs (AMD EPYC 9R45).", "pydefect, finite-size charge corrections, 11 runs: 2 to 3 s each on 4 vCPUs (AMD EPYC), summing to 29 s.", "Its runs, timed or not, include those on the perfect crystal, and the semilocal search for the defect's structures."]}}